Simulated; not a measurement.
{"material": "amorphous SiO₂/largely crystalline HfO₂ with an oxide layer of 50% Nd and 50% P", "family": "dipole layers between amorphous silica and largely crystalline hafnia", "design": {"dopant": "Nd", "codopant": "P", "share": 50}, "added_cations_1e14_per_cm2": {"Nd": 3.63, "P": 3.63}, "method": "Learned potentials made this structure. NEP89 quenched the two films, and PET-MAD relaxed them, and then, with every mass set to 25 u, melted the middle of the stack at 5000 K, held it at 3200 K for 4.5 ps, cooled it to 1400 K in 9 ps and then to 100 K, and relaxed it. r²SCAN in our DFT code at 500 eV (PAW, Γ point, dipole correction) then relaxed it for up to 12 steps, towards 0.12 eV/Å. Atoms tagged 0 stayed where the potentials put them, and those tagged 2 moved as one body. The undoped stacks' and crystalline oxides' values were calculated beforehand in our DFT code, with the same PAW files. A threshold shift is the vacuum step of a blank, which is the same stack with a layer of HfO₂, less this stack's. The learned potential is poor for open 4f shells, so it melted La in place of Nd, and only the DFT relaxation tells the two apart. There Nd is trivalent, with its 4f electrons held in the core, so their levels are left out of the gap. In trials with P alone, no chain of bonds joined the silica to the hafnia in 3 of 16 cells. The shift of such a cell is that of two separate faces with the oxide between them, and not of a bonded gate stack.", "check_against_measurements": "This method missed its check: for six elements, differences between mean shifts were 0.32 V off, where 0.25 was allowed and predicting no change gives 0.44. That supports a large change's direction, and not its size. The other quantities are unchecked. No measured shift was compared for Nd. No measured shift was compared for P.", "limits": "There is no silicon channel, gate metal or fixed charge, and the layer was put at the interface by hand. The potentials have no explicit long-range electrostatics. PET-MAD's energies favour large dipoles more than r²SCAN's do, so it probably exaggerates differences between layers. The slab's free faces can set its gap. The melt's height is fixed by an assumed volume for each oxide, which the added thickness mostly repeats.", "note": "This is one small glass. Its step scatters from glass to glass by 0.6 to 1.2 V, depending on the layer, so only the mean of many is a prediction. A state's shares are as our DFT code divides it among the atoms, and another division would give other shares.", "caution": "Some of these results are doubtful; see the notes after them.", "zero_of_the_shifts": "The blank only adds HfO₂ to HfO₂, which should shift nothing, yet its vacuum step lies 0.26 ± 0.05 V from that of the stack with no layer, for an unknown cause. So the zero of these shifts is unsure by about that much, and those from the blank were mostly more negative than the measured ones.", "threshold_shift_of_all_cells_V": {"mean": -0.519, "standard_error": 0.081, "cells": 128, "mean_from_the_stack_with_no_layer": -0.254}, "r2SCAN": {"vacuum_step_hafnia_less_silica_eV": -0.756, "slab_gap_eV": 4.148, "highest_filled_state_shares": {"O": 0.95, "Si": 0.0, "Hf": 0.05, "P": 0.0, "Nd": 0.0}, "lowest_empty_state_shares": {"O": 0.38, "Si": 0.01, "Hf": 0.22, "P": 0.0, "Nd": 0.39}, "threshold_shift_V": -1.035, "largest_force_left_eV_per_angstrom": 0.598, "dopants": {"Nd": {"effective_coordination_number": 5.08, "oxygen_bond_angstrom": 2.37, "share_of_its_oxygens_on_Si": 0.17, "share_of_its_oxygens_on_Hf": 0.72}, "P": {"effective_coordination_number": 3.91, "oxygen_bond_angstrom": 1.544, "share_of_its_oxygens_on_Si": 0.12, "share_of_its_oxygens_on_Hf": 0.62}}, "Si_O_Si_bridges": 45, "oxygens_on_one_Si": 6, "O_O_bonds": 0}, "structure_from_the_learned_potentials": {"cell_angstrom": [10.5, 10.5, 30.0], "elements": "O O Si O Si O Si O O O O Si O Si O O Si O O O O O O Si O O O O Si O O O Si Si Si O O Si O O Si O Si O O Si Si O O Si O Si Si O Si Si O O O O O O O O O O O Si O O Si Si Hf O O Hf O Hf Hf O O O O O O Hf O Hf O O O O O Hf Hf O Hf Hf O O Hf Hf O O Hf Hf Hf O O Hf O Hf O O O O O O Hf Hf O O O Hf O Hf O O O O O O O O O O O O Hf O O O Hf Hf O O P O O O O O O O P O O P O O O O Nd P Nd Nd O Nd", "tags": "111000110001001010101111110011110111101001001100010100001011100110110101222222112212222211212222122111211211212111222212121211211121111121121121111111111111111111111111", "positions_angstrom": [[7.23, 2.956, 10.555], [3.231, 5.568, 10.295], [0.404, 7.189, 11.234], [10.055, 2.446, 9.088], [4.059, 4.326, 6.138], [10.076, 6.903, 7.93], [3.057, 6.162, 11.797], [4.893, 9.856, 11.905], [9.13, 8.247, 6.052], [6.52, 6.773, 7.893], [8.006, 0.011, 5.984], [4.374, 8.781, 10.811], [5.602, 4.932, 6.073], [1.937, 6.441, 5.83], [1.214, 7.412, 9.859], [5.473, 0.71, 6.721], [7.83, 8.34, 13.332], [7.048, 4.171, 8.125], [7.428, 7.125, 12.358], [9.766, 10.467, 7.836], [9.084, 0.286, 10.294], [5.535, 8.068, 9.96], [3.418, 9.596, 9.754], [3.089, 0.681, 9.545], [4.944, 3.871, 9.668], [10.425, 8.684, 11.623], [3.003, 5.303, 5.292], [2.064, 6.485, 7.456], [9.56, 10.062, 11.664], [6.379, 3.942, 12.975], [2.103, 3.457, 9.478], [3.644, 5.262, 13.038], [3.913, 1.186, 6.565], [8.055, 6.578, 10.964], [6.542, 4.106, 9.662], [4.004, 1.496, 13.331], [1.486, 6.431, 12.166], [9.46, 9.825, 6.346], [7.044, 5.463, 10.423], [7.665, 1.368, 8.178], [1.809, 9.397, 6.088], [8.099, 7.778, 9.863], [6.841, 5.403, 7.07], [6.835, 9.361, 8.097], [8.228, 9.65, 12.516], [0.916, 2.499, 10.019], [6.793, 7.977, 8.952], [0.389, 10.054, 5.563], [3.007, 0.001, 5.855], [4.76, 0.978, 12.01], [3.948, 2.685, 5.846], [3.444, 4.353, 9.235], [1.074, 7.456, 8.291], [0.328, 6.162, 5.526], [9.141, 1.09, 8.853], [9.542, 6.713, 6.404], [2.919, 0.37, 15.606], [3.537, 4.511, 7.619], [4.125, 1.441, 10.579], [6.31, 1.394, 12.376], [9.612, 6.194, 11.175], [3.166, 1.264, 8.01], [1.465, 8.93, 7.651], [0.479, 2.944, 11.511], [3.708, 7.642, 11.733], [2.218, 7.992, 5.326], [10.388, 0.61, 12.557], [7.153, 2.773, 12.17], [8.254, 5.712, 6.29], [1.57, 0.999, 10.026], [6.946, 0.243, 7.227], [10.213, 2.213, 12.769], [9.819, 8.828, 24.27], [2.815, 2.33, 22.701], [8.064, 4.734, 24.697], [8.067, 0.92, 23.182], [9.813, 2.332, 22.698], [4.566, 0.92, 23.185], [5.176, 4.802, 14.33], [7.385, 7.797, 19.114], [2.815, 7.578, 22.685], [1.067, 9.972, 24.702], [4.927, 8.236, 20.049], [8.07, 9.976, 24.703], [9.817, 5.051, 22.882], [6.317, 8.829, 24.274], [6.315, 10.305, 22.893], [1.068, 6.166, 23.165], [8.083, 6.374, 21.081], [10.119, 3.535, 18.637], [4.563, 9.976, 24.708], [8.115, 1.285, 21.161], [9.822, 7.578, 22.682], [2.817, 3.584, 24.283], [6.316, 3.587, 24.278], [8.065, 2.29, 24.654], [8.678, 7.986, 17.692], [9.815, 3.584, 24.28], [9.818, 10.305, 22.886], [7.977, 3.571, 20.093], [4.538, 4.052, 17.684], [6.212, 6.623, 20.177], [4.568, 2.288, 24.658], [8.518, 9.98, 17.179], [6.419, 2.288, 20.488], [1.067, 0.919, 23.18], [9.777, 2.489, 20.497], [1.118, 6.22, 20.934], [1.067, 7.53, 24.641], [9.898, 7.384, 20.564], [1.067, 4.728, 24.698], [0.943, 5.005, 18.956], [5.824, 5.476, 18.541], [9.874, 8.845, 19.128], [6.317, 5.052, 22.877], [8.07, 7.536, 24.636], [6.312, 2.331, 22.698], [2.818, 5.048, 22.884], [3.095, 4.068, 21.011], [8.067, 6.169, 23.163], [0.757, 1.024, 20.957], [4.568, 4.733, 24.699], [1.287, 5.154, 16.981], [2.816, 8.827, 24.273], [6.931, 0.409, 18.917], [0.874, 10.205, 19.549], [1.062, 2.285, 24.655], [4.186, 6.045, 21.026], [4.918, 0.778, 20.891], [9.474, 0.952, 18.971], [6.319, 7.581, 22.684], [3.028, 4.337, 19.005], [4.862, 3.44, 21.004], [9.77, 6.272, 18.835], [2.916, 9.656, 19.592], [1.084, 3.659, 20.665], [4.57, 7.535, 24.636], [3.831, 5.24, 15.937], [4.911, 10.114, 19.384], [2.817, 10.303, 22.889], [0.384, 6.1, 14.638], [5.489, 3.31, 15.666], [4.567, 6.167, 23.163], [2.826, 7.747, 20.494], [2.292, 6.999, 18.723], [9.055, 7.813, 14.276], [9.846, 6.945, 15.333], [5.748, 2.803, 18.541], [8.63, 2.567, 12.74], [7.989, 1.914, 17.168], [6.539, 8.797, 14.259], [8.807, 6.245, 16.228], [4.526, 8.235, 15.654], [1.034, 8.71, 20.912], [2.859, 0.976, 17.0], [6.177, 6.431, 14.86], [4.226, 0.487, 17.632], [5.964, 7.853, 15.428], [1.635, 0.618, 17.812], [6.838, 8.086, 16.616], [0.311, 2.683, 14.155], [3.044, 2.524, 16.845], [2.42, 7.197, 16.543], [8.227, 0.698, 18.052], [5.203, 1.066, 15.166], [1.723, 4.021, 15.102], [0.012, 7.965, 16.293], [8.071, 4.2, 17.898]]}, "structure_after_r2SCAN": {"cell_angstrom": [10.5, 10.5, 30.0], "elements": "O O Si O Si O Si O O O O Si O Si O O Si O O O O O O Si O O O O Si O O O Si Si Si O O Si O O Si O Si O O Si Si O O Si O Si Si O Si Si O O O O O O O O O O O Si O O Si Si Hf O O Hf O Hf Hf O O O O O O Hf O Hf O O O O O Hf Hf O Hf Hf O O Hf Hf O O Hf Hf Hf O O Hf O Hf O O O O O O Hf Hf O O O Hf O Hf O O O O O O O O O O O O Hf O O O Hf Hf O O P O O O O O O O P O O P O O O O Nd P Nd Nd O Nd", "tags": "111000110001001010101111110011110111101001001100010100001011100110110101222222112212222211212222122111211211212111222212121211211121111121121121111111111111111111111111", "positions_angstrom": [[7.385, 2.997, 10.451], [3.228, 5.626, 10.159], [0.33, 7.137, 11.212], [10.055, 2.446, 9.088], [4.059, 4.326, 6.138], [10.076, 6.903, 7.93], [3.034, 6.164, 11.672], [4.765, 9.893, 12.009], [9.13, 8.247, 6.052], [6.52, 6.773, 7.893], [8.006, 0.011, 5.984], [4.377, 8.827, 10.852], [5.602, 4.932, 6.073], [1.937, 6.441, 5.83], [1.17, 7.394, 9.857], [5.473, 0.71, 6.721], [7.669, 8.366, 13.251], [7.048, 4.171, 8.125], [7.244, 7.208, 12.221], [9.766, 10.467, 7.836], [9.033, 0.264, 10.266], [5.576, 8.158, 10.002], [3.436, 9.609, 9.756], [3.086, 0.69, 9.567], [4.944, 3.826, 9.681], [10.311, 8.609, 11.587], [3.003, 5.303, 5.292], [2.064, 6.485, 7.456], [9.491, 10.006, 11.622], [6.445, 3.901, 12.78], [2.102, 3.454, 9.509], [3.566, 5.142, 12.83], [3.913, 1.186, 6.565], [7.995, 6.579, 10.933], [6.543, 4.102, 9.651], [4.292, 1.759, 13.441], [1.476, 6.42, 12.107], [9.46, 9.825, 6.346], [6.964, 5.49, 10.384], [7.665, 1.368, 8.178], [1.809, 9.397, 6.088], [8.128, 7.748, 9.803], [6.841, 5.403, 7.07], [6.835, 9.361, 8.097], [8.148, 9.672, 12.48], [0.915, 2.479, 10.031], [6.793, 7.977, 8.952], [0.389, 10.054, 5.563], [3.007, 0.001, 5.855], [4.782, 1.034, 12.084], [3.948, 2.685, 5.846], [3.452, 4.324, 9.224], [1.074, 7.456, 8.291], [0.328, 6.162, 5.526], [9.141, 1.09, 8.853], [9.542, 6.713, 6.404], [2.546, 0.01, 15.18], [3.537, 4.511, 7.619], [4.034, 1.461, 10.67], [6.395, 1.328, 12.099], [9.536, 6.139, 11.188], [3.166, 1.264, 8.01], [1.465, 8.93, 7.651], [0.522, 2.88, 11.557], [3.725, 7.619, 11.706], [2.218, 7.992, 5.326], [10.407, 0.497, 12.473], [7.236, 2.7, 12.043], [8.254, 5.712, 6.29], [1.543, 0.975, 9.984], [6.946, 0.243, 7.227], [10.227, 2.072, 12.776], [9.644, 8.526, 23.677], [2.64, 2.029, 22.108], [7.889, 4.433, 24.103], [7.892, 0.619, 22.588], [9.638, 2.031, 22.105], [4.391, 0.619, 22.591], [5.196, 4.754, 14.06], [7.521, 7.716, 18.939], [2.64, 7.276, 22.091], [0.892, 9.671, 24.109], [4.804, 7.968, 19.508], [7.895, 9.675, 24.109], [9.642, 4.749, 22.289], [6.142, 8.528, 23.681], [6.14, 10.003, 22.299], [0.894, 5.864, 22.571], [7.976, 5.981, 20.544], [9.903, 3.307, 18.023], [4.388, 9.674, 24.114], [7.929, 0.976, 20.548], [9.647, 7.277, 22.089], [2.642, 3.282, 23.689], [6.141, 3.285, 23.684], [7.89, 1.989, 24.06], [8.5, 7.714, 17.255], [9.64, 3.283, 23.687], [9.643, 10.003, 22.293], [7.778, 3.269, 19.482], [4.471, 4.034, 17.315], [6.155, 6.445, 19.789], [4.393, 1.987, 24.065], [8.374, 9.645, 16.523], [6.252, 2.011, 19.9], [0.892, 0.618, 22.587], [9.583, 2.227, 19.87], [0.941, 5.968, 20.358], [0.892, 7.228, 24.047], [9.724, 7.199, 19.98], [0.892, 4.427, 24.105], [0.734, 4.747, 18.352], [5.86, 5.279, 18.143], [9.864, 8.625, 18.46], [6.142, 4.75, 22.283], [7.895, 7.234, 24.042], [6.137, 2.03, 22.104], [2.644, 4.747, 22.291], [2.882, 3.772, 20.432], [7.892, 5.868, 22.569], [0.547, 0.75, 20.357], [4.393, 4.431, 24.105], [1.168, 4.962, 16.398], [2.642, 8.525, 23.679], [6.74, 0.102, 18.196], [0.8, 9.977, 18.943], [0.888, 1.984, 24.062], [4.051, 5.766, 20.464], [4.767, 0.47, 20.279], [9.25, 0.738, 18.27], [6.144, 7.28, 22.09], [2.822, 4.095, 18.444], [4.651, 3.134, 20.344], [9.601, 6.053, 18.296], [2.787, 9.34, 18.916], [0.879, 3.38, 20.073], [4.395, 7.234, 24.042], [3.762, 5.098, 15.593], [4.787, 9.802, 18.786], [2.642, 10.002, 22.295], [-0.138, 5.61, 14.083], [5.845, 3.598, 15.552], [4.392, 5.866, 22.57], [2.678, 7.48, 19.941], [2.168, 6.705, 18.206], [8.87, 7.697, 14.108], [9.602, 6.569, 14.948], [5.638, 2.518, 17.882], [8.667, 2.486, 12.724], [7.726, 1.532, 16.398], [6.459, 8.873, 14.266], [8.485, 5.969, 15.847], [4.275, 8.097, 15.358], [0.909, 8.482, 20.338], [2.729, 0.8, 16.427], [6.012, 6.481, 14.463], [4.105, 0.263, 17.088], [5.736, 7.8, 15.226], [1.595, 0.779, 17.462], [6.44, 7.819, 16.57], [0.337, 2.394, 14.194], [3.24, 2.302, 16.112], [2.267, 7.043, 16.092], [8.056, 0.375, 17.366], [5.442, 1.348, 15.452], [1.736, 3.987, 14.512], [-0.063, 7.462, 15.903], [7.821, 3.867, 17.264]]}, "notes_on_the_results": {"known_limit": "Where our DFT code holds a lanthanide's 4f shell in the core, it uses pslibrary's PAW files with an added f projector. That projector was set by agreement with VASP, so a repeat in VASP isn't wholly independent. "}, "run_times": ["melt and quench of 2 cells with the learned potential PET-MAD, 64 runs (168 atoms): 2,090 to 5,038 s each on 4 vCPUs (AMD EPYC, Intel Xeon).", "r²SCAN relaxation in our DFT code, 128 runs (168 atoms): 156 to 801 s each on 16 vCPUs (AMD EPYC, Intel Xeon).", "HSE06 single point in our DFT code, 4 runs (168 atoms): 459 to 855 s each on 16 vCPUs (AMD EPYC, Intel Xeon)."]}